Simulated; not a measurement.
{"formula": "CsAg2Br2F", "space_group": "P2_1/m", "property": "relaxed structure and formation energy", "method": {"name": "r²SCAN+rVV10", "program": "dft"}, "notes": ["A learned potential took the relaxation's first steps, and DFT finished it. No distortion of lower symmetry was looked for, except any that an order of spins or orbitals brings, so the crystal may be unstable against one.", "The hull is built from a list of measured and predicted phases of these elements, in the same method. Most of those were relaxed by a learned potential and then loosely by DFT, which in a few left the potential's cell as it was.", "In our tests the cohesive energies of 22 transition metals missed by 0.4 eV per atom on average, and a compound carries its elements' errors in proportion.", "A label such as Br1 counts that element's sites, in the structure's order.", "The formation energy is relative to bcc Cs, fcc Ag, solid Br₂ and F₂ molecules.", "Our list of phases has no other structure of this formula, so none was compared.", "r²SCAN+rVV10 puts Cu's and Ag's filled d levels too high, so such a compound's gap is typically 1 to 2 eV too narrow, and can close."], "caution": "Some of these results are doubtful; see the notes after them.", "values": {"formation_energy_eV_per_atom": -1.228, "energy_above_hull_meV_per_atom": 35, "cohesive_energy_eV_per_atom": 3.06, "band_gap_eV": 1.76, "gap_is_direct": false, "least_direct_gap_eV": 1.83, "density_g_per_cm3": 5.82, "volume_Å3_per_atom": 25.06, "magnetic_order": "none", "dimensions_of_bonding": 3, "is_polar": false, "nearest_neighbours_Å": {"Ag–F": 2.36, "Ag–Br": 2.69, "Cs–F": 2.84}, "neighbours": {"Cs": "1 F at 2.84 Å, 8 Br at 3.60 to 3.81 Å and 4 Ag (2 at 3.80 and 2 at 3.85 Å)", "Ag": "2 F at 2.36 and 2.50 Å, 4 Br (3 at 2.69 to 3.07 and 1 at 3.51 Å) and 2 Ag at 2.98 and 3.30 Å", "Br1": "4 Ag (2 at 2.69 and 2 at 3.51 Å, the nearest two 67° apart) and 4 Cs (1 at 3.60, 1 at 3.63 and 2 at 3.69 Å)", "Br2": "4 Ag (2 at 2.78 and 2 at 3.07 Å) and 4 Cs (1 at 3.63, 2 at 3.70 and 1 at 3.81 Å)", "F": "4 Ag (2 at 2.36 and 2 at 2.50 Å) and 1 Cs at 2.84 Å"}, "lowest_mixture_of_other_formulas": [{"formula": "AgBr", "space_group": "Fm-3m", "share_of_atoms": 0.667, "formation_energy_eV_per_atom": -0.436, "structure_is_from": "the Materials Project"}, {"formula": "CsF", "space_group": "Fm-3m", "share_of_atoms": 0.333, "formation_energy_eV_per_atom": -2.919, "structure_is_from": "the Materials Project"}], "energy_above_that_mixture_meV_per_atom": 35}, "structure": {"cell": {"a": 6.961, "b": 6.273, "c": 7.018, "beta": 101.04}, "sites": [["Cs", "2e", 0.1727, 0.25, 0.1617], ["Ag", "4f", 0.3155, 0.5128, 0.6563], ["Br", "2e", 0.6477, 0.25, 0.0192], ["Br", "2e", 0.9918, 0.25, 0.6405], ["F", "2e", 0.4719, 0.25, 0.5001]], "relaxed_in": "r²SCAN+rVV10", "before_relaxation": {"source": "a calculated one from the Alexandria database", "space_group": "P2_1/m", "cell": {"a": 7.272, "b": 6.308, "c": 8.101, "beta": 94.02}, "sites": [["Cs", "2e", 0.2194, 0.25, 0.1423], ["Ag", "4f", 0.2676, 0.5219, 0.5997], ["Br", "2e", 0.7104, 0.25, 0.1166], ["Br", "2e", 0.9552, 0.25, 0.6554], ["F", "2e", 0.4162, 0.25, 0.4674]]}}, "notes_on_the_results": {"notes": ["The crystal's relaxation moved far from the starting structure.", "Through its 4 Br and 2 F, Ag shares faces with 2 Ag, edges with 3 Ag, and corners with 6 Ag (Ag–F/Br–Ag 140 to 171°). That count leaves out Cs.", "No moments survive from a start with parallel spins.", "The band gap is indirect, from a point near k = (0.23, 0, 0.23) to Γ. The least direct gap lies at Γ. Here k is in the reciprocal axes of the conventional cell."], "on_the_method": {"known_error": "On compounds with a large volume per atom in our tests, it missed measured formation enthalpies by 0.06 eV per atom and volumes by 1.7% on average. Its competing phases and elements may have used any of our builds. Put on one zero, their energies agreed within 0.13 meV per atom in nine of ten, but about one magnetic run in fifty ended in another state."}}, "run_times": {"relaxation_and_ground_state": ["The learned potential PET-MAD, first guess at the structure, which DFT may not use (12 atoms): 14 s on 4 vCPUs (AMD EPYC).", "r²SCAN+rVV10 single point (12 atoms, 32 k-points, spin-polarised): 9 s on 4 vCPUs (AMD EPYC).", "r²SCAN+rVV10 single point (12 atoms, 126 k-points): 10 s on 16 vCPUs (Intel Xeon).", "r²SCAN+rVV10 relaxation, 2 runs (12 atoms): 7 s (36 k-points, 2 steps) and 15 s (32 k-points, 10 steps) on 16 vCPUs (Intel Xeon).", "r²SCAN+rVV10 single point with band energies (12 atoms, 36 k-points, bands at 89 k-points): 20 s on 16 vCPUs (Intel Xeon).", "r²SCAN+rVV10 single point with band energies (12 atoms, 36 k-points, bands at 15 k-points): 16 s on 4 vCPUs (Intel Xeon).", "Together these used 16 vCPU-minutes."]}}